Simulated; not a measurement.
{"formula": "LiBeBO3", "space_group": "P-1", "property": "Seebeck coefficient against doping and temperature", "of": {"carriers": "electrons"}, "method": {"name": "Boltzmann equation at a constant relaxation time, on r²SCAN's bands with spin–orbit coupling", "program": "The DFT code and BoltzTraP2 26.3.1", "known_error": "In our only tests with gaps over 1 eV in r²SCAN, on three oxides and TiCoSb, whose gaps reach 2.2 eV, it fell short of all 14 measured coefficients, typically by a third."}, "notes": ["BoltzTraP2 interpolated the bands from 513 k-points that symmetry leaves distinct, and misses further points near the edges by about 1 meV.", "Each mass is that of one parabolic band with as many electrons and the same conductivity or Seebeck coefficient.", "The values without an axis are for grains of all orientations side by side. In so low a symmetry the axes are the conductivity's principal ones, which are found anew at each doping and temperature.", "While one sign of carrier conducts, the coefficient depends on how the relaxation time changes with energy, and not on its length. The second set of values has scattering in proportion to the density of states, which in doped crystals missed measurements by more, nearly always falling short, and sometimes had the wrong sign.", "Doping only moves the Fermi level in the static crystal's bands, which is crude at 10²¹ per cm³. Phonon drag and polarons are left out, and whether the crystal can be so doped or so heated isn't calculated.", "The remaining notes are on the crystal's structure and ground state.", "The gap in r²SCAN is typically 20 to 30% too narrow, by our tests."], "caution": "Some of these results are doubtful; see the notes after them.", "values": {"net_doping_per_cm3": [1e+18, 1e+19, 1e+20, 1e+21], "seebeck_coefficient_microvolt_per_K": {"300 K": [-440, -247, -89, -36], "600 K": [-534, -337, -158, -68], "900 K": [-600, -403, -218, -101]}, "seebeck_coefficient_with_scattering_by_density_of_states_microvolt_per_K": {"300 K": [-388, -199, -55, 48], "600 K": [-476, -280, -102, 35], "900 K": [-528, -330, -142, 12]}, "seebeck_coefficient_by_axis_microvolt_per_K": {"best conducting": {"300 K": [-442, -249, -92, -40], "600 K": [-539, -343, -165, -77], "900 K": [-609, -412, -228, -112]}, "second": {"300 K": [-440, -246, -89, -38], "600 K": [-534, -337, -158, -68], "900 K": [-600, -403, -217, -96]}, "third": {"300 K": [-436, -242, -82, -3], "600 K": [-520, -324, -140, -23], "900 K": [-576, -378, -189, -56]}}, "conductivity_over_relaxation_time_1e18_per_ohm_m_s": {"300 K": [0.044, 0.43, 4.1, 25], "600 K": [0.041, 0.4, 3.8, 23], "900 K": [0.035, 0.35, 3.3, 21]}, "conductivity_over_relaxation_time_by_axis_1e18_per_ohm_m_s": {"best conducting": {"300 K": [0.065, 0.65, 6.3, 45], "600 K": [0.062, 0.62, 6.0, 42], "900 K": [0.056, 0.56, 5.3, 38]}, "second": {"300 K": [0.036, 0.36, 3.4, 21], "600 K": [0.034, 0.34, 3.2, 20], "900 K": [0.029, 0.29, 2.8, 17]}, "third": {"300 K": [0.03, 0.29, 2.6, 8.0], "600 K": [0.026, 0.26, 2.3, 8.1], "900 K": [0.021, 0.2, 1.8, 7.7]}}, "fermi_level_above_the_conduction_band_bottom_eV": {"300 K": [-0.07, 0.0, 0.11, 0.38], "600 K": [-0.19, -0.07, 0.08, 0.35], "900 K": [-0.35, -0.16, 0.04, 0.32]}, "conductivity_mass_in_electron_masses": {"300 K": [0.64, 0.65, 0.69, 1.1], "600 K": [0.69, 0.7, 0.74, 1.2], "900 K": [0.8, 0.8, 0.85, 1.3]}, "seebeck_mass_in_electron_masses": {"300 K": [0.66, 0.66, 0.68, 1.2], "600 K": [0.68, 0.69, 0.71, 1.2], "900 K": [0.76, 0.77, 0.8, 1.2]}, "highest_power_factor_over_relaxation_time_1e10_W_per_m_K2_s": {"300 K": 3.5, "600 K": 11, "900 K": 21}, "doping_at_that_power_factor_per_cm3": {"300 K": 5e+19, "600 K": 1e+21, "900 K": 1e+21}, "seebeck_coefficient_at_that_power_factor_microvolt_per_K": {"300 K": -131, "600 K": -68, "900 K": -101}, "with_a_coefficient_of_at_least_100_microvolt_per_K": {"highest_power_factor_over_relaxation_time_1e10_W_per_m_K2_s": {"600 K": 9.7}, "doping_at_that_power_factor_per_cm3": {"600 K": 2e+20}, "seebeck_coefficient_at_that_power_factor_microvolt_per_K": {"600 K": -129}}, "gap_of_these_bands_eV": 6.98}, "structure": {"cell": {"a": 4.605, "b": 4.667, "c": 5.851, "alpha": 68.27, "beta": 72.17, "gamma": 61.12}, "sites": [["Li", "2i", 0.2441, 0.1299, 0.1617], ["Be", "2i", 0.142, 0.2733, 0.6568], ["B", "2i", 0.4293, 0.598, 0.7313], ["O", "2i", 0.1692, 0.9016, 0.7404], ["O", "2i", 0.2434, 0.4224, 0.3398], ["O", "2i", 0.3755, 0.3108, 0.7927]], "relaxed_in": "r²SCAN", "starting_structure": "a measured one from the Crystallography Open Database"}, "ground_state": {"method": "r²SCAN", "program": "dft", "energy_above_hull_meV_per_atom": 10, "magnetic_order": "none"}, "notes_on_the_results": {"notes": ["The bands have a gap of 6.98 eV, against a gap of 6.98 eV without spin–orbit coupling.", "Within 0.3 eV of their bottom, the conduction bands have minima at Γ (one valley).", "The highest power factor is sought among the dopings of 10¹⁷ to 10²¹ per cm³ that give the coefficient the carriers' own sign, and leave the Fermi level within 0.5 eV of the gap. At 600 and 900 K it is still rising at one of those limits. At 600 K its coefficient is under 100 μV/K in size, so the carriers' own conduction of heat would leave a poor thermoelectric."]}, "run_times": {"this_property": ["r²SCAN+SOC single point with band energies, 3 runs (12 atoms, 100 k-points): from 13 s (bands at 90 k-points) to 27 s (bands at 267 k-points) on 16 vCPUs (Intel Xeon), summing to 62 s.", "BoltzTraP2, band interpolation and Boltzmann transport (12 atoms, 9 bands, 513 irreducible k-points): 13 s on 4 vCPUs (AMD EPYC).", "BoltzTraP2, band interpolation and search for valleys (12 atoms, 9 bands, 513 irreducible k-points): 10 s on 4 vCPUs (AMD EPYC).", "Together these used 18 vCPU-minutes."]}}